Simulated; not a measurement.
{"material": "amorphous B₀.₆Y₀.₄O₀.₉₁N₀.₃₉ on 4H-SiC", "family": "amorphous insulators on GaN and silicon carbide", "design": {"channel": "4H-SiC", "host": "B", "guest": "Y", "share": 0.4, "nitrogen": 0.3}, "what": "one periodic stack of amorphous B₀.₆Y₀.₄O₀.₉₁N₀.₃₉ and 4H-SiC(0001), with two interfaces", "formula": "Y20B30C120H24N22O54Si120", "method": "Quenched from the melt with the learned potential PET-MAD, and partly relaxed in r²SCAN with the channel's inner planes held. The barriers use this stack's line-up, HSE06 edges for the channel, and dielectric-dependent PBE0 edges for the vibrating glass. The channel is two mirrored halves, whose backs are capped with hydrogen and face each other across a gap.", "check_against_measurements": {"summary": "Barriers for holes were compared with 18 photoemission values from three groups, mostly of simple oxides on GaN. A change of insulator within one group's values was 0.63 eV off, against 1.03 eV for predicting no change, but among the metal oxides alone it was hardly better than predicting no change. Barriers for electrons failed the same check (1.6 eV off, no better than no change), and oxynitrides, the interface's own dipole and the other properties are unchecked.", "properties": {"barrier for holes": {"bar": "missed, with an error in a change of 0.63 eV, where 0.5 was allowed and predicting no change gives 1.03", "least_change_taken_as_resolved": "0.65 eV"}}, "failed": {"barrier for electrons": "an error in a change of 1.63 eV, against a bar of 0.50 and 1.60 for predicting no change"}}, "known_limit": "Against 12 measured cases on GaN and SiC, ten of this method's conduction edges were within about 0.8 eV, as often high as low. MgO's was about 3 eV too low, and that of an oxide of Al and Ti 1.5 eV too high. So a change in the barrier for electrons between insulators was no better than predicting none.", "caveats": ["By our own rule, a cell is partly crystallised if its cations' strongest Bragg peak is over half a perfect crystal's. Glassy ones have 0.15 to 0.4 of it, and some lie between.", "The hybrid's gaps of these glasses can miss those of real films by about 2 eV either way. Silica's is 9.9 eV against a measured 8.9 (Afanas'ev and Stesmans, 2000), and MgO's barriers on GaN are 2.3 eV for holes and 0.1 for electrons, against a measured 1.2 and 2.8 (Supardan and colleagues, 2019)."], "quench_ps": 13.8, "partly_crystallised": false, "strongest_bragg_peak_of_the_cations": 0.134, "barriers_ev": {"electrons": 0.841, "holes": 1.637}, "r2scan_gap_at_one_k_point_ev": 2.721, "largest_force_left_ev_angstrom": 0.18, "structure_from_learned_potential": {"lattice_angstrom": [[9.228, 5.328, 0.0], [-9.228, 5.328, 0.0], [0.0, 0.0, 46.487]], "sites_fractional": [["Si", 0.0007, 0.4992, 0.5879], ["Si", 0.1679, 0.8422, 0.5916], ["Si", 0.0033, 0.0013, 0.5913], ["Si", 0.1676, 0.3313, 0.5895], ["Si", 0.332, 0.6701, 0.5908], ["Si", 0.3406, 0.1724, 0.588], ["Si", 0.5048, 0.5085, 0.591], ["Si", 0.6697, 0.8386, 0.5905], ["Si", 0.5026, 0.0075, 0.5897], ["Si", 0.6662, 0.3359, 0.5877], ["Si", 0.8423, 0.6732, 0.5908], ["Si", 0.8363, 0.1756, 0.5901], ["C", 0.1667, 0.6714, 0.5773], ["C", 0.3353, 0.0033, 0.5759], ["C", 0.1698, 0.1669, 0.5764], ["C", 0.335, 0.5037, 0.5773], ["C", 0.5007, 0.8366, 0.5772], ["C", 0.5024, 0.3414, 0.5753], ["C", 0.6718, 0.6718, 0.5772], ["C", 0.8362, 0.0058, 0.5776], ["C", 0.6686, 0.1705, 0.5754], ["C", 0.8348, 0.5025, 0.5764], ["C", 0.003, 0.8377, 0.5756], ["C", 0.0039, 0.3359, 0.5751], ["Si", 0.1668, 0.6679, 0.5359], ["Si", 0.333, 1.0, 0.5354], ["Si", 0.1667, 0.166, 0.5355], ["Si", 0.3337, 0.5008, 0.536], ["Si", 0.5, 0.8337, 0.5359], ["Si", 0.5001, 0.3351, 0.535], ["Si", 0.6677, 0.6677, 0.536], ["Si", 0.8338, 0.0008, 0.5362], ["Si", 0.667, 0.1669, 0.5351], ["Si", 0.8336, 0.5007, 0.5353], ["Si", 0.0005, 0.8343, 0.5356], ["Si", 0.0006, 0.3335, 0.535], ["C", 0.1667, 0.5, 0.5219], ["C", 0.3333, 0.8333, 0.5219], ["C", 0.1667, 1.0, 0.5219], ["C", 0.3333, 0.3333, 0.5219], ["C", 0.5, 0.6667, 0.5219], ["C", 0.5, 0.1667, 0.5219], ["C", 0.6667, 0.5, 0.5219], ["C", 0.8333, 0.8333, 0.5219], ["C", 0.6667, 1.0, 0.5219], ["C", 0.8333, 0.3333, 0.5219], ["C", 0.0, 0.6667, 0.5219], ["C", 0.0, 0.1667, 0.5219], ["Si", 0.1667, 0.5, 0.4812], ["Si", 0.3333, 0.8333, 0.4812], ["Si", 0.1667, 1.0, 0.4812], ["Si", 0.3333, 0.3333, 0.4812], ["Si", 0.5, 0.6667, 0.4812], ["Si", 0.5, 0.1667, 0.4812], ["Si", 0.6667, 0.5, 0.4812], ["Si", 0.8333, 0.8333, 0.4812], ["Si", 0.6667, 1.0, 0.4812], ["Si", 0.8333, 0.3333, 0.4812], ["Si", 0.0, 0.6667, 0.4812], ["Si", 0.0, 0.1667, 0.4812], ["C", 0.1667, 0.6667, 0.4676], ["C", 0.3333, 0.0, 0.4676], ["C", 0.1667, 0.1667, 0.4676], ["C", 0.3333, 0.5, 0.4676], ["C", 0.5, 0.8333, 0.4676], ["C", 0.5, 0.3333, 0.4676], ["C", 0.6667, 0.6667, 0.4676], ["C", 0.8333, 0.0, 0.4676], ["C", 0.6667, 0.1667, 0.4676], ["C", 0.8333, 0.5, 0.4676], ["C", 0.0, 0.8333, 0.4676], ["C", 0.0, 0.3333, 0.4676], ["Si", 0.1667, 0.6667, 0.427], ["Si", 0.3333, 0.0, 0.427], ["Si", 0.1667, 0.1667, 0.427], ["Si", 0.3333, 0.5, 0.427], ["Si", 0.5, 0.8333, 0.427], ["Si", 0.5, 0.3333, 0.427], ["Si", 0.6667, 0.6667, 0.427], ["Si", 0.8333, 0.0, 0.427], ["Si", 0.6667, 0.1667, 0.427], ["Si", 0.8333, 0.5, 0.427], ["Si", 0.0, 0.8333, 0.427], ["Si", 0.0, 0.3333, 0.427], ["C", 1.0, 0.5, 0.4136], ["C", 0.1667, 0.8333, 0.4136], ["C", 0.0, 0.0, 0.4136], ["C", 0.1667, 0.3333, 0.4136], ["C", 0.3333, 0.6667, 0.4136], ["C", 0.3333, 0.1667, 0.4136], ["C", 0.5, 0.5, 0.4136], ["C", 0.6667, 0.8333, 0.4136], ["C", 0.5, 1.0, 0.4136], ["C", 0.6667, 0.3333, 0.4136], ["C", 0.8333, 0.6667, 0.4136], ["C", 0.8333, 0.1667, 0.4136], ["Si", 1.0, 0.5, 0.3728], ["Si", 0.1667, 0.8333, 0.3728], ["Si", 0.0, 0.0, 0.3728], ["Si", 0.1667, 0.3333, 0.3728], ["Si", 0.3333, 0.6667, 0.3728], ["Si", 0.3333, 0.1667, 0.3728], ["Si", 0.5, 0.5, 0.3728], ["Si", 0.6667, 0.8333, 0.3728], ["Si", 0.5, 1.0, 0.3728], ["Si", 0.6667, 0.3333, 0.3728], ["Si", 0.8333, 0.6667, 0.3728], ["Si", 0.8333, 0.1667, 0.3728], ["C", 0.1667, 0.6667, 0.3593], ["C", 0.3333, 0.0, 0.3593], ["C", 0.1667, 0.1667, 0.3593], ["C", 0.3333, 0.5, 0.3593], ["C", 0.5, 0.8333, 0.3593], ["C", 0.5, 0.3333, 0.3593], ["C", 0.6667, 0.6667, 0.3593], ["C", 0.8333, 0.0, 0.3593], ["C", 0.6667, 0.1667, 0.3593], ["C", 0.8333, 0.5, 0.3593], ["C", 0.0, 0.8333, 0.3593], ["C", 0.0, 0.3333, 0.3593], ["H", 0.1667, 0.6667, 0.3363], ["H", 0.3333, 0.0, 0.3363], ["H", 0.1667, 0.1667, 0.3363], ["H", 0.3333, 0.5, 0.3363], ["H", 0.5, 0.8333, 0.3363], ["H", 0.5, 0.3333, 0.3363], ["H", 0.6667, 0.6667, 0.3363], ["H", 0.8333, 0.0, 0.3363], ["H", 0.6667, 0.1667, 0.3363], ["H", 0.8333, 0.5, 0.3363], ["H", 0.0, 0.8333, 0.3363], ["H", 0.0, 0.3333, 0.3363], ["Si", 0.9967, 0.5017, 0.0006], ["Si", 0.168, 0.8342, 0.9986], ["Si", 0.0012, 0.9994, 0.001], ["Si", 0.1577, 0.3316, 0.9999], ["Si", 0.3254, 0.6614, 0.9983], ["Si", 0.3323, 0.1746, 0.0002], ["Si", 0.5018, 0.5036, 0.998], ["Si", 0.6656, 0.8384, 0.9988], ["Si", 0.5046, 0.0142, 0.0025], ["Si", 0.6686, 0.3398, 0.0012], ["Si", 0.8376, 0.6715, 0.0019], ["Si", 0.8396, 0.1724, 0.0015], ["C", 0.1663, 0.6687, 0.0135], ["C", 0.3343, 0.0061, 0.0122], ["C", 0.1649, 0.1687, 0.0137], ["C", 0.331, 0.4984, 0.0121], ["C", 0.4963, 0.8378, 0.011], ["C", 0.5003, 0.3369, 0.0134], ["C", 0.6664, 0.6718, 0.013], ["C", 0.8334, 0.0009, 0.0133], ["C", 0.6712, 0.1726, 0.0138], ["C", 0.8318, 0.5025, 0.0148], ["C", 0.0054, 0.8373, 0.0145], ["C", 0.9996, 0.3375, 0.0152], ["Si", 0.1664, 0.6667, 0.0539], ["Si", 0.3333, 0.0007, 0.0541], ["Si", 0.1665, 0.1673, 0.0543], ["Si", 0.3325, 0.4995, 0.0534], ["Si", 0.499, 0.8339, 0.0537], ["Si", 0.5, 0.3347, 0.0541], ["Si", 0.6664, 0.6676, 0.0537], ["Si", 0.8335, 0.9995, 0.0541], ["Si", 0.6675, 0.1676, 0.0548], ["Si", 0.8331, 0.5004, 0.0547], ["Si", 0.0013, 0.8339, 0.0545], ["Si", 0.0005, 0.3344, 0.0548], ["C", 0.1667, 0.5, 0.0676], ["C", 0.3333, 0.8333, 0.0676], ["C", 0.1667, 1.0, 0.0676], ["C", 0.3333, 0.3333, 0.0676], ["C", 0.5, 0.6667, 0.0676], ["C", 0.5, 0.1667, 0.0676], ["C", 0.6667, 0.5, 0.0676], ["C", 0.8333, 0.8333, 0.0676], ["C", 0.6667, 1.0, 0.0676], ["C", 0.8333, 0.3333, 0.0676], ["C", 0.0, 0.6667, 0.0676], ["C", 0.0, 0.1667, 0.0676], ["Si", 0.1667, 0.5, 0.1083], ["Si", 0.3333, 0.8333, 0.1083], ["Si", 0.1667, 1.0, 0.1083], ["Si", 0.3333, 0.3333, 0.1083], ["Si", 0.5, 0.6667, 0.1083], ["Si", 0.5, 0.1667, 0.1083], ["Si", 0.6667, 0.5, 0.1083], ["Si", 0.8333, 0.8333, 0.1083], ["Si", 0.6667, 1.0, 0.1083], ["Si", 0.8333, 0.3333, 0.1083], ["Si", 0.0, 0.6667, 0.1083], ["Si", 0.0, 0.1667, 0.1083], ["C", 0.1667, 0.6667, 0.1219], ["C", 0.3333, 0.0, 0.1219], ["C", 0.1667, 0.1667, 0.1219], ["C", 0.3333, 0.5, 0.1219], ["C", 0.5, 0.8333, 0.1219], ["C", 0.5, 0.3333, 0.1219], ["C", 0.6667, 0.6667, 0.1219], ["C", 0.8333, 0.0, 0.1219], ["C", 0.6667, 0.1667, 0.1219], ["C", 0.8333, 0.5, 0.1219], ["C", 0.0, 0.8333, 0.1219], ["C", 0.0, 0.3333, 0.1219], ["Si", 0.1667, 0.6667, 0.1625], ["Si", 0.3333, 0.0, 0.1625], ["Si", 0.1667, 0.1667, 0.1625], ["Si", 0.3333, 0.5, 0.1625], ["Si", 0.5, 0.8333, 0.1625], ["Si", 0.5, 0.3333, 0.1625], ["Si", 0.6667, 0.6667, 0.1625], ["Si", 0.8333, 0.0, 0.1625], ["Si", 0.6667, 0.1667, 0.1625], ["Si", 0.8333, 0.5, 0.1625], ["Si", 0.0, 0.8333, 0.1625], ["Si", 0.0, 0.3333, 0.1625], ["C", 1.0, 0.5, 0.1759], ["C", 0.1667, 0.8333, 0.1759], ["C", 0.0, 0.0, 0.1759], ["C", 0.1667, 0.3333, 0.1759], ["C", 0.3333, 0.6667, 0.1759], ["C", 0.3333, 0.1667, 0.1759], ["C", 0.5, 0.5, 0.1759], ["C", 0.6667, 0.8333, 0.1759], ["C", 0.5, 1.0, 0.1759], ["C", 0.6667, 0.3333, 0.1759], ["C", 0.8333, 0.6667, 0.1759], ["C", 0.8333, 0.1667, 0.1759], ["Si", 1.0, 0.5, 0.2166], ["Si", 0.1667, 0.8333, 0.2166], ["Si", 0.0, 0.0, 0.2166], ["Si", 0.1667, 0.3333, 0.2166], ["Si", 0.3333, 0.6667, 0.2166], ["Si", 0.3333, 0.1667, 0.2166], ["Si", 0.5, 0.5, 0.2166], ["Si", 0.6667, 0.8333, 0.2166], ["Si", 0.5, 1.0, 0.2166], ["Si", 0.6667, 0.3333, 0.2166], ["Si", 0.8333, 0.6667, 0.2166], ["Si", 0.8333, 0.1667, 0.2166], ["C", 0.1667, 0.6667, 0.2302], ["C", 0.3333, 0.0, 0.2302], ["C", 0.1667, 0.1667, 0.2302], ["C", 0.3333, 0.5, 0.2302], ["C", 0.5, 0.8333, 0.2302], ["C", 0.5, 0.3333, 0.2302], ["C", 0.6667, 0.6667, 0.2302], ["C", 0.8333, 0.0, 0.2302], ["C", 0.6667, 0.1667, 0.2302], ["C", 0.8333, 0.5, 0.2302], ["C", 0.0, 0.8333, 0.2302], ["C", 0.0, 0.3333, 0.2302], ["H", 0.1667, 0.6667, 0.2532], ["H", 0.3333, 0.0, 0.2532], ["H", 0.1667, 0.1667, 0.2532], ["H", 0.3333, 0.5, 0.2532], ["H", 0.5, 0.8333, 0.2532], ["H", 0.5, 0.3333, 0.2532], ["H", 0.6667, 0.6667, 0.2532], ["H", 0.8333, 0.0, 0.2532], ["H", 0.6667, 0.1667, 0.2532], ["H", 0.8333, 0.5, 0.2532], ["H", 0.0, 0.8333, 0.2532], ["H", 0.0, 0.3333, 0.2532], ["N", 0.1541, 0.8536, 0.6287], ["O", 0.7285, 0.8968, 0.6804], ["N", 0.8064, 0.1431, 0.8671], ["O", 0.9697, 0.2185, 0.9226], ["N", 0.1072, 0.6004, 0.7084], ["Y", 0.4692, 0.8643, 0.9392], ["Y", 0.6683, 0.2671, 0.8632], ["B", 0.0434, 0.9882, 0.9387], ["O", 0.0419, 0.992, 0.879], ["O", 0.6438, 0.3244, 0.623], ["O", 0.2719, 0.4708, 0.7249], ["N", 0.0098, 0.7449, 0.8836], ["B", 0.4546, 0.7053, 0.8324], ["B", 0.4668, 0.4677, 0.9347], ["N", 0.3471, 0.3166, 0.7564], ["O", 0.1198, 0.3066, 0.9651], ["O", 0.405, 0.7854, 0.7718], ["B", 0.4326, 0.4238, 0.7768], ["O", 0.2572, 0.0705, 0.8384], ["O", 0.4526, 0.555, 0.7637], ["O", 0.2883, 0.047, 0.7061], ["O", 0.5634, 0.397, 0.8492], ["Y", 0.3134, 0.4758, 0.6535], ["O", 0.545, 0.0849, 0.9551], ["Y", 0.6427, 0.8047, 0.7725], ["O", 0.1, 0.138, 0.8096], ["O", 0.989, 0.5001, 0.9664], ["N", 0.1641, 0.1015, 0.9236], ["Y", 0.969, 0.2368, 0.7924], ["O", 0.4946, 0.0283, 0.8607], ["B", 0.3476, 0.4423, 0.7442], ["B", 0.4797, 0.9455, 0.885], ["B", 0.5154, 0.2356, 0.6359], ["N", 0.0671, 0.3836, 0.8326], ["B", 0.4069, 0.0274, 0.7071], ["O", 0.9939, 0.4789, 0.6242], ["N", 0.2322, 0.8428, 0.7983], ["B", 0.9821, 0.5814, 0.7158], ["Y", 0.2279, 0.8523, 0.8506], ["O", 0.6199, 0.8551, 0.7269], ["Y", 0.4974, 0.8625, 0.6529], ["O", 0.3936, 0.6011, 0.8519], ["B", 0.7346, 0.5105, 0.7068], ["O", 0.8558, 0.1829, 0.9668], ["B", 0.774, 0.4345, 0.9092], ["O", 0.038, 0.2182, 0.7508], ["B", 0.9659, 0.6041, 0.8712], ["O", 0.8754, 0.401, 0.7835], ["O", 0.6724, 0.2803, 0.917], ["Y", 0.0216, 0.6597, 0.9353], ["B", 0.6565, 0.1226, 0.7158], ["O", 0.3935, 0.9045, 0.6921], ["B", 0.2912, 0.205, 0.9385], ["O", 0.76, 0.7026, 0.776], ["B", 0.0589, 0.5002, 0.8355], ["Y", 0.9125, 0.0877, 0.6575], ["O", 0.4364, 0.6684, 0.6797], ["B", 0.9984, 0.8613, 0.8928], ["O", 0.3264, 0.6708, 0.6268], ["O", 0.6714, 0.3355, 0.9661], ["N", 0.0463, 0.6135, 0.8454], ["O", 0.164, 0.3156, 0.6243], ["B", 0.2349, 0.5818, 0.939], ["Y", 0.0292, 0.3488, 0.8846], ["O", 0.382, 0.7847, 0.8244], ["O", 0.3691, 0.3308, 0.6775], ["Y", 0.1636, 0.11, 0.7366], ["B", 0.9836, 0.2399, 0.9507], ["O", 0.3754, 0.1863, 0.624], ["B", 0.9985, 0.8434, 0.6369], ["O", 0.5917, 0.7689, 0.822], ["O", 0.0013, 0.9939, 0.9656], ["N", 0.8516, 0.2062, 0.6265], ["N", 0.082, 0.8922, 0.7598], ["Y", 0.4023, 0.4359, 0.874], ["B", 0.5022, 0.3478, 0.678], ["N", 0.5365, 0.1198, 0.723], ["O", 0.0822, 0.1518, 0.6923], ["Y", 0.6993, 0.6898, 0.656], ["O", 0.6656, 0.8398, 0.6263], ["B", 0.3394, 0.8013, 0.7949], ["O", 0.4701, 0.4201, 0.805], ["N", 0.867, 0.4585, 0.8845], ["N", 0.3212, 0.6551, 0.9617], ["O", 0.5104, 0.5217, 0.627], ["O", 0.7713, 0.0283, 0.7916], ["Y", 0.0567, 0.6636, 0.656], ["B", 0.7249, 0.0449, 0.8859], ["Y", 0.3683, 0.7185, 0.7201], ["O", 0.5143, 0.233, 0.6659], ["O", 0.5132, 0.5681, 0.9119], ["N", 0.7731, 0.1103, 0.708], ["O", 0.503, 0.0237, 0.6245], ["B", 0.7623, 0.3552, 0.8013], ["O", 0.0078, 0.3599, 0.6655], ["B", 0.1315, 0.1211, 0.8936], ["O", 0.349, 0.873, 0.8978], ["Y", 0.7121, 0.702, 0.9386], ["Y", 0.2171, 0.0724, 0.6626], ["N", 0.1611, 0.5447, 0.915], ["Y", 0.6552, 0.9998, 0.8286], ["B", 0.5813, 0.4246, 0.82], ["O", 0.3866, 0.3271, 0.9231], ["O", 0.8583, 0.6843, 0.9677], ["N", 0.6311, 0.4796, 0.6885], ["B", 0.9477, 0.343, 0.6383], ["O", 0.6549, 0.8466, 0.9634], ["N", 0.6035, 0.9371, 0.898], ["B", 0.6287, 0.2299, 0.9462], ["O", 0.7731, 0.5427, 0.9224], ["O", 0.1754, 0.8357, 0.9637], ["B", 0.1782, 0.1045, 0.8239], ["O", 0.9527, 0.8632, 0.9223], ["Y", 0.9061, 0.6458, 0.7734], ["B", 0.7083, 0.9496, 0.7062], ["O", 0.9961, 0.8303, 0.6693], ["N", 0.5158, 0.5142, 0.9622], ["O", 0.7092, 0.4518, 0.8063], ["N", 0.0063, 0.9857, 0.6286], ["N", 0.8492, 0.5552, 0.7247], ["O", 0.3255, 0.181, 0.9652], ["N", 0.8694, 0.6913, 0.6277], ["B", 0.1711, 0.8822, 0.7774], ["O", 0.7016, 0.2319, 0.818], ["Y", 0.0297, 0.3166, 0.7122], ["O", 0.1833, 0.2507, 0.8803]]}, "structure_after_r2scan": {"lattice_angstrom": [[9.228, 5.328, 0.0], [-9.228, 5.328, 0.0], [0.0, 0.0, 46.487]], "sites_fractional": [["Si", 0.9975, 0.4925, 0.5884], ["Si", 0.1762, 0.8347, 0.5924], ["Si", 0.0009, 0.9956, 0.5907], ["Si", 0.166, 0.3268, 0.5883], ["Si", 0.3247, 0.6554, 0.5897], ["Si", 0.3376, 0.1672, 0.5874], ["Si", 0.4988, 0.5005, 0.5906], ["Si", 0.6657, 0.8359, 0.592], ["Si", 0.5032, 0.0104, 0.5883], ["Si", 0.6635, 0.3323, 0.5884], ["Si", 0.8387, 0.6709, 0.5912], ["Si", 0.8349, 0.1702, 0.5895], ["C", 0.1634, 0.6628, 0.5767], ["C", 0.3346, 0.9998, 0.575], ["C", 0.1668, 0.1614, 0.5759], ["C", 0.3329, 0.4967, 0.5756], ["C", 0.4963, 0.8333, 0.5788], ["C", 0.5004, 0.3369, 0.5751], ["C", 0.6681, 0.6691, 0.578], ["C", 0.8331, 0.9996, 0.5775], ["C", 0.6695, 0.1693, 0.5747], ["C", 0.8327, 0.5001, 0.5774], ["C", 0.0053, 0.8328, 0.5768], ["C", 0.0018, 0.3318, 0.5748], ["Si", 0.1657, 0.666, 0.5358], ["Si", 0.3327, 0.9992, 0.535], ["Si", 0.1663, 0.1649, 0.5353], ["Si", 0.3332, 0.4992, 0.5353], ["Si", 0.4992, 0.8333, 0.5362], ["Si", 0.5, 0.3345, 0.535], ["Si", 0.6673, 0.6674, 0.5363], ["Si", 0.8331, 0.9994, 0.5362], ["Si", 0.6672, 0.167, 0.5348], ["Si", 0.8331, 0.5003, 0.5358], ["Si", 0.0015, 0.8333, 0.5361], ["Si", 0.0004, 0.3331, 0.5349], ["C", 0.1667, 0.5, 0.5219], ["C", 0.3333, 0.8333, 0.5219], ["C", 0.1667, 1.0, 0.5219], ["C", 0.3333, 0.3333, 0.5219], ["C", 0.5, 0.6667, 0.5219], ["C", 0.5, 0.1667, 0.5219], ["C", 0.6667, 0.5, 0.5219], ["C", 0.8333, 0.8333, 0.5219], ["C", 0.6667, 1.0, 0.5219], ["C", 0.8333, 0.3333, 0.5219], ["C", 0.0, 0.6667, 0.5219], ["C", 0.0, 0.1667, 0.5219], ["Si", 0.1667, 0.5, 0.4812], ["Si", 0.3333, 0.8333, 0.4812], ["Si", 0.1667, 1.0, 0.4812], ["Si", 0.3333, 0.3333, 0.4812], ["Si", 0.5, 0.6667, 0.4812], ["Si", 0.5, 0.1667, 0.4812], ["Si", 0.6667, 0.5, 0.4812], ["Si", 0.8333, 0.8333, 0.4812], ["Si", 0.6667, 1.0, 0.4812], ["Si", 0.8333, 0.3333, 0.4812], ["Si", 0.0, 0.6667, 0.4812], ["Si", 0.0, 0.1667, 0.4812], ["C", 0.1667, 0.6667, 0.4676], ["C", 0.3333, 0.0, 0.4676], ["C", 0.1667, 0.1667, 0.4676], ["C", 0.3333, 0.5, 0.4676], ["C", 0.5, 0.8333, 0.4676], ["C", 0.5, 0.3333, 0.4676], ["C", 0.6667, 0.6667, 0.4676], ["C", 0.8333, 0.0, 0.4676], ["C", 0.6667, 0.1667, 0.4676], ["C", 0.8333, 0.5, 0.4676], ["C", 0.0, 0.8333, 0.4676], ["C", 0.0, 0.3333, 0.4676], ["Si", 0.1667, 0.6667, 0.427], ["Si", 0.3333, 0.0, 0.427], ["Si", 0.1667, 0.1667, 0.427], ["Si", 0.3333, 0.5, 0.427], ["Si", 0.5, 0.8333, 0.427], ["Si", 0.5, 0.3333, 0.427], ["Si", 0.6667, 0.6667, 0.427], ["Si", 0.8333, 0.0, 0.427], ["Si", 0.6667, 0.1667, 0.427], ["Si", 0.8333, 0.5, 0.427], ["Si", 0.0, 0.8333, 0.427], ["Si", 0.0, 0.3333, 0.427], ["C", 1.0, 0.5, 0.4136], ["C", 0.1667, 0.8333, 0.4136], ["C", 0.0, 0.0, 0.4136], ["C", 0.1667, 0.3333, 0.4136], ["C", 0.3333, 0.6667, 0.4136], ["C", 0.3333, 0.1667, 0.4136], ["C", 0.5, 0.5, 0.4136], ["C", 0.6667, 0.8333, 0.4136], ["C", 0.5, 1.0, 0.4136], ["C", 0.6667, 0.3333, 0.4136], ["C", 0.8333, 0.6667, 0.4136], ["C", 0.8333, 0.1667, 0.4136], ["Si", 1.0, 0.5, 0.3728], ["Si", 0.1667, 0.8333, 0.3728], ["Si", 0.0, 0.0, 0.3728], ["Si", 0.1667, 0.3333, 0.3728], ["Si", 0.3333, 0.6667, 0.3728], ["Si", 0.3333, 0.1667, 0.3728], ["Si", 0.5, 0.5, 0.3728], ["Si", 0.6667, 0.8333, 0.3728], ["Si", 0.5, 1.0, 0.3728], ["Si", 0.6667, 0.3333, 0.3728], ["Si", 0.8333, 0.6667, 0.3728], ["Si", 0.8333, 0.1667, 0.3728], ["C", 0.1667, 0.6667, 0.3593], ["C", 0.3333, 0.0, 0.3593], ["C", 0.1667, 0.1667, 0.3593], ["C", 0.3333, 0.5, 0.3593], ["C", 0.5, 0.8333, 0.3593], ["C", 0.5, 0.3333, 0.3593], ["C", 0.6667, 0.6667, 0.3593], ["C", 0.8333, 0.0, 0.3593], ["C", 0.6667, 0.1667, 0.3593], ["C", 0.8333, 0.5, 0.3593], ["C", 0.0, 0.8333, 0.3593], ["C", 0.0, 0.3333, 0.3593], ["H", 0.1667, 0.6667, 0.3363], ["H", 0.3333, 0.0, 0.3363], ["H", 0.1667, 0.1667, 0.3363], ["H", 0.3333, 0.5, 0.3363], ["H", 0.5, 0.8333, 0.3363], ["H", 0.5, 0.3333, 0.3363], ["H", 0.6667, 0.6667, 0.3363], ["H", 0.8333, 0.0, 0.3363], ["H", 0.6667, 0.1667, 0.3363], ["H", 0.8333, 0.5, 0.3363], ["H", 0.0, 0.8333, 0.3363], ["H", 0.0, 0.3333, 0.3363], ["Si", 0.9961, 0.4977, 0.0008], ["Si", 0.1677, 0.8319, 0.9983], ["Si", 0.9991, 0.9959, 0.0007], ["Si", 0.1572, 0.3283, 0.9999], ["Si", 0.3242, 0.6584, 0.9978], ["Si", 0.3305, 0.1692, 0.0003], ["Si", 0.4992, 0.4984, 0.9978], ["Si", 0.6637, 0.835, 0.9979], ["Si", 0.5068, 0.0159, 0.9994], ["Si", 0.6673, 0.3358, 0.0021], ["Si", 0.8366, 0.6676, 0.0017], ["Si", 0.8387, 0.1701, 0.0013], ["C", 0.1653, 0.6659, 0.0133], ["C", 0.3349, 0.0032, 0.0119], ["C", 0.1637, 0.1654, 0.0135], ["C", 0.3303, 0.496, 0.0119], ["C", 0.4956, 0.8366, 0.01], ["C", 0.4985, 0.3333, 0.0135], ["C", 0.6653, 0.6684, 0.0123], ["C", 0.8319, 0.9982, 0.0128], ["C", 0.6712, 0.17, 0.0141], ["C", 0.8315, 0.4998, 0.0149], ["C", 0.0038, 0.8344, 0.0141], ["C", 0.9995, 0.3345, 0.0152], ["Si", 0.1664, 0.6664, 0.0537], ["Si", 0.3336, 0.0001, 0.0536], ["Si", 0.1661, 0.1665, 0.0542], ["Si", 0.3323, 0.4989, 0.0533], ["Si", 0.4986, 0.8341, 0.0531], ["Si", 0.4995, 0.3339, 0.0541], ["Si", 0.6662, 0.6671, 0.0535], ["Si", 0.833, 0.999, 0.0539], ["Si", 0.6674, 0.1669, 0.0546], ["Si", 0.833, 0.4999, 0.0547], ["Si", 0.0012, 0.8336, 0.0543], ["Si", 0.0003, 0.3338, 0.0548], ["C", 0.1667, 0.5, 0.0676], ["C", 0.3333, 0.8333, 0.0676], ["C", 0.1667, 1.0, 0.0676], ["C", 0.3333, 0.3333, 0.0676], ["C", 0.5, 0.6667, 0.0676], ["C", 0.5, 0.1667, 0.0676], ["C", 0.6667, 0.5, 0.0676], ["C", 0.8333, 0.8333, 0.0676], ["C", 0.6667, 1.0, 0.0676], ["C", 0.8333, 0.3333, 0.0676], ["C", 0.0, 0.6667, 0.0676], ["C", 0.0, 0.1667, 0.0676], ["Si", 0.1667, 0.5, 0.1083], ["Si", 0.3333, 0.8333, 0.1083], ["Si", 0.1667, 1.0, 0.1083], ["Si", 0.3333, 0.3333, 0.1083], ["Si", 0.5, 0.6667, 0.1083], ["Si", 0.5, 0.1667, 0.1083], ["Si", 0.6667, 0.5, 0.1083], ["Si", 0.8333, 0.8333, 0.1083], ["Si", 0.6667, 1.0, 0.1083], ["Si", 0.8333, 0.3333, 0.1083], ["Si", 0.0, 0.6667, 0.1083], ["Si", 0.0, 0.1667, 0.1083], ["C", 0.1667, 0.6667, 0.1219], ["C", 0.3333, 0.0, 0.1219], ["C", 0.1667, 0.1667, 0.1219], ["C", 0.3333, 0.5, 0.1219], ["C", 0.5, 0.8333, 0.1219], ["C", 0.5, 0.3333, 0.1219], ["C", 0.6667, 0.6667, 0.1219], ["C", 0.8333, 0.0, 0.1219], ["C", 0.6667, 0.1667, 0.1219], ["C", 0.8333, 0.5, 0.1219], ["C", 0.0, 0.8333, 0.1219], ["C", 0.0, 0.3333, 0.1219], ["Si", 0.1667, 0.6667, 0.1625], ["Si", 0.3333, 0.0, 0.1625], ["Si", 0.1667, 0.1667, 0.1625], ["Si", 0.3333, 0.5, 0.1625], ["Si", 0.5, 0.8333, 0.1625], ["Si", 0.5, 0.3333, 0.1625], ["Si", 0.6667, 0.6667, 0.1625], ["Si", 0.8333, 0.0, 0.1625], ["Si", 0.6667, 0.1667, 0.1625], ["Si", 0.8333, 0.5, 0.1625], ["Si", 0.0, 0.8333, 0.1625], ["Si", 0.0, 0.3333, 0.1625], ["C", 1.0, 0.5, 0.1759], ["C", 0.1667, 0.8333, 0.1759], ["C", 0.0, 0.0, 0.1759], ["C", 0.1667, 0.3333, 0.1759], ["C", 0.3333, 0.6667, 0.1759], ["C", 0.3333, 0.1667, 0.1759], ["C", 0.5, 0.5, 0.1759], ["C", 0.6667, 0.8333, 0.1759], ["C", 0.5, 1.0, 0.1759], ["C", 0.6667, 0.3333, 0.1759], ["C", 0.8333, 0.6667, 0.1759], ["C", 0.8333, 0.1667, 0.1759], ["Si", 1.0, 0.5, 0.2166], ["Si", 0.1667, 0.8333, 0.2166], ["Si", 0.0, 0.0, 0.2166], ["Si", 0.1667, 0.3333, 0.2166], ["Si", 0.3333, 0.6667, 0.2166], ["Si", 0.3333, 0.1667, 0.2166], ["Si", 0.5, 0.5, 0.2166], ["Si", 0.6667, 0.8333, 0.2166], ["Si", 0.5, 1.0, 0.2166], ["Si", 0.6667, 0.3333, 0.2166], ["Si", 0.8333, 0.6667, 0.2166], ["Si", 0.8333, 0.1667, 0.2166], ["C", 0.1667, 0.6667, 0.2302], ["C", 0.3333, 0.0, 0.2302], ["C", 0.1667, 0.1667, 0.2302], ["C", 0.3333, 0.5, 0.2302], ["C", 0.5, 0.8333, 0.2302], ["C", 0.5, 0.3333, 0.2302], ["C", 0.6667, 0.6667, 0.2302], ["C", 0.8333, 0.0, 0.2302], ["C", 0.6667, 0.1667, 0.2302], ["C", 0.8333, 0.5, 0.2302], ["C", 0.0, 0.8333, 0.2302], ["C", 0.0, 0.3333, 0.2302], ["H", 0.1667, 0.6667, 0.2532], ["H", 0.3333, 0.0, 0.2532], ["H", 0.1667, 0.1667, 0.2532], ["H", 0.3333, 0.5, 0.2532], ["H", 0.5, 0.8333, 0.2532], ["H", 0.5, 0.3333, 0.2532], ["H", 0.6667, 0.6667, 0.2532], ["H", 0.8333, 0.0, 0.2532], ["H", 0.6667, 0.1667, 0.2532], ["H", 0.8333, 0.5, 0.2532], ["H", 0.0, 0.8333, 0.2532], ["H", 0.0, 0.3333, 0.2532], ["N", 0.2056, 0.8368, 0.6292], ["O", 0.7536, 0.8561, 0.6864], ["N", 0.8131, 0.1125, 0.8657], ["O", 0.9734, 0.2129, 0.9222], ["N", 0.1102, 0.5748, 0.7053], ["Y", 0.4647, 0.8524, 0.9385], ["Y", 0.7013, 0.2511, 0.8552], ["B", 0.0398, 0.9741, 0.9389], ["O", 0.0431, 0.9711, 0.8788], ["O", 0.6357, 0.3112, 0.6231], ["O", 0.2657, 0.4401, 0.7213], ["N", 0.0033, 0.7224, 0.8847], ["B", 0.4297, 0.6496, 0.8337], ["B", 0.4639, 0.4548, 0.9343], ["N", 0.3256, 0.2684, 0.7509], ["O", 0.1194, 0.3003, 0.9649], ["O", 0.3928, 0.7353, 0.7737], ["B", 0.4191, 0.3672, 0.7718], ["O", 0.247, 0.0364, 0.837], ["O", 0.441, 0.5041, 0.7607], ["O", 0.2695, 0.0158, 0.7041], ["O", 0.5521, 0.3504, 0.8455], ["Y", 0.289, 0.4472, 0.6556], ["O", 0.5415, 0.0674, 0.9602], ["Y", 0.6233, 0.7456, 0.7734], ["O", 0.1008, 0.1202, 0.8091], ["O", 0.9875, 0.4891, 0.9665], ["N", 0.1613, 0.0852, 0.9234], ["Y", 0.9423, 0.1841, 0.7921], ["O", 0.5069, 0.0182, 0.8584], ["B", 0.3334, 0.3994, 0.7405], ["B", 0.4847, 0.9406, 0.8837], ["B", 0.5112, 0.1846, 0.6335], ["N", 0.0181, 0.3505, 0.83], ["B", 0.3807, 0.9867, 0.7059], ["O", 0.9885, 0.4674, 0.6251], ["N", 0.2295, 0.8083, 0.799], ["B", 0.9823, 0.5502, 0.712], ["Y", 0.2197, 0.8243, 0.8512], ["O", 0.6105, 0.817, 0.7285], ["Y", 0.4331, 0.8364, 0.6472], ["O", 0.3581, 0.5361, 0.8511], ["B", 0.7281, 0.4726, 0.7024], ["O", 0.8549, 0.1793, 0.9662], ["B", 0.7623, 0.4043, 0.9099], ["O", 0.0162, 0.1747, 0.7502], ["B", 0.9524, 0.5805, 0.8721], ["O", 0.8575, 0.3484, 0.7754], ["O", 0.6688, 0.2516, 0.9195], ["Y", 0.0119, 0.6453, 0.9363], ["B", 0.6321, 0.0737, 0.7149], ["O", 0.3608, 0.8626, 0.6904], ["B", 0.2858, 0.191, 0.9387], ["O", 0.7361, 0.6365, 0.7732], ["B", 0.0255, 0.4739, 0.8342], ["Y", 0.8836, 0.0603, 0.6585], ["O", 0.4444, 0.6603, 0.6763], ["B", 0.9959, 0.8418, 0.8935], ["O", 0.3106, 0.6329, 0.625], ["O", 0.6649, 0.324, 0.9668], ["N", 0.0249, 0.5924, 0.8449], ["O", 0.163, 0.3101, 0.6228], ["B", 0.2299, 0.572, 0.9383], ["Y", 0.0395, 0.3389, 0.8841], ["O", 0.3686, 0.74, 0.8264], ["O", 0.364, 0.304, 0.6739], ["Y", 0.1338, 0.0599, 0.7344], ["B", 0.9837, 0.2343, 0.9506], ["O", 0.3674, 0.1679, 0.6224], ["B", 0.9511, 0.8354, 0.6403], ["O", 0.5675, 0.7061, 0.8237], ["O", 0.9945, 0.9851, 0.9651], ["N", 0.8488, 0.1935, 0.6257], ["N", 0.0702, 0.8415, 0.7594], ["Y", 0.4109, 0.4004, 0.8744], ["B", 0.4933, 0.3105, 0.6747], ["N", 0.5097, 0.0637, 0.7226], ["O", 0.0692, 0.1319, 0.6914], ["Y", 0.6524, 0.6604, 0.6574], ["O", 0.6568, 0.8415, 0.6282], ["B", 0.3305, 0.7592, 0.7963], ["O", 0.464, 0.3547, 0.7987], ["N", 0.8568, 0.4322, 0.8849], ["N", 0.3165, 0.6472, 0.9609], ["O", 0.4926, 0.5075, 0.6261], ["O", 0.7643, 0.9595, 0.7944], ["Y", 0.0457, 0.6626, 0.6548], ["B", 0.7286, 0.026, 0.886], ["Y", 0.3664, 0.6925, 0.7183], ["O", 0.4982, 0.1885, 0.6644], ["O", 0.5153, 0.5512, 0.9105], ["N", 0.7498, 0.0654, 0.7059], ["O", 0.5126, 0.0469, 0.6241], ["B", 0.7526, 0.2976, 0.7953], ["O", 0.9994, 0.333, 0.6656], ["B", 0.1307, 0.1007, 0.8933], ["O", 0.3521, 0.8724, 0.8959], ["Y", 0.7067, 0.6869, 0.9385], ["Y", 0.2117, 0.0576, 0.6598], ["N", 0.1612, 0.5392, 0.9136], ["Y", 0.6454, 0.9422, 0.8306], ["B", 0.5702, 0.3677, 0.8163], ["O", 0.3807, 0.3128, 0.923], ["O", 0.8536, 0.6716, 0.9673], ["N", 0.6216, 0.4426, 0.6849], ["B", 0.9434, 0.3273, 0.6383], ["O", 0.6523, 0.8368, 0.9622], ["N", 0.601, 0.9225, 0.8971], ["B", 0.6276, 0.2142, 0.9486], ["O", 0.7596, 0.5152, 0.9221], ["O", 0.1708, 0.8284, 0.9632], ["B", 0.1718, 0.0776, 0.8233], ["O", 0.9492, 0.8481, 0.9223], ["Y", 0.8931, 0.5953, 0.7688], ["B", 0.705, 0.908, 0.7078], ["O", 0.9979, 0.8338, 0.6685], ["N", 0.5097, 0.5042, 0.9617], ["O", 0.7039, 0.3926, 0.8052], ["N", 0.0011, 0.9782, 0.6282], ["N", 0.8459, 0.5195, 0.7195], ["O", 0.3227, 0.1698, 0.9651], ["N", 0.8584, 0.6902, 0.6288], ["B", 0.161, 0.8377, 0.7778], ["O", 0.7028, 0.1711, 0.8108], ["Y", 0.0165, 0.2861, 0.7125], ["O", 0.1839, 0.2286, 0.879]]}, "definitions": "The barrier for holes is the channel's valence edge less the insulator's, and that for electrons is the insulator's conduction edge less the channel's. By our own rule, the glass's valence edge passes over one filled level for every 20 anions, which in oxides usually puts it 0.2 to 0.7 eV under the highest, and with nitrogen can put it further. Its conduction edge passes over up to as many empty levels that are spread over fewer than ten atoms.", "run_times": ["r²SCAN and HSE06 on the channel's crystal (8 atoms): 8 s on 16 vCPUs (Intel Xeon).", "melt, quench and vibrations of the glass with PET-MAD, 6 runs (120 atoms): 2,911 to 3,081 s each on 4 vCPUs (AMD EPYC).", "r²SCAN relaxation of the glass in the DFT code, 6 runs (120 atoms): 282 to 682 s each on 16 vCPUs (Intel Xeon).", "levels of the glass in the DFT code, once with HSE06 and twice with dielectric-dependent PBE0, 6 runs (120 atoms): 299 to 639 s each on 16 vCPUs (Intel Xeon).", "melt and quench of the insulator on the channel with PET-MAD, 10 runs (294 atoms): 833 to 1,771 s each on 16 vCPUs (AMD EPYC, Intel Xeon).", "r²SCAN relaxation of the stack in the DFT code, 10 runs (390 atoms): 203 to 531 s each on 16 vCPUs (Intel Xeon)."]}